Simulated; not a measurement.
{"formula": "TaPt3Al2", "space_group": "P4/mmm", "property": "plasma frequency and Fermi velocity", "method": {"name": "r²SCAN", "program": "The DFT code and BoltzTraP2 26.3.1", "known_error": "In our tests on 28 metals, its plasma frequencies missed the measured ones by 13% in the median and were mostly too high, most of all in the magnets Fe and FeSn, at 1.7 and 2.6 times the measured."}, "notes": ["BoltzTraP2 interpolated the bands from 3655 irreducible k-points. The sums over the Fermi surface are at 300 K, without spin–orbit coupling. The plasma frequency is Drude's, unscreened. All electrons are taken to have one mean free path λ, which isn't calculated. Correlations that make electrons heavier are left out."], "structure": {"cell": {"a": 2.839, "c": 11.112}, "sites": [["Ta", "1a", 0, 0, 0], ["Pt", "1d", 0.5, 0.5, 0.5], ["Pt", "2h", 0.5, 0.5, 0.1834], ["Al", "2g", 0, 0, 0.3394]], "relaxed_in": "r²SCAN", "starting_structure": "a calculated one from the Alexandria database"}, "values": {"plasma_frequency_eV": 5.68, "rms_fermi_velocity_1e5_m_per_s": 5.78, "resistivity_times_mean_free_path_1e-16_ohm_m2": 10.6, "lowest_plasma_frequency_eV": 5.61, "highest_plasma_frequency_eV": 5.8, "resistivity_times_mean_free_path_along_best_axis_1e-16_ohm_m2": 10.2, "resistivity_times_mean_free_path_along_worst_axis_1e-16_ohm_m2": 11.6}, "ground_state": {"method": "r²SCAN", "program": "dft", "energy_above_hull_meV_per_atom": 87, "magnetic_order": "none"}, "notes_on_the_results": {"notes": ["The plasma frequency is 5.61 eV in the ab plane and 5.80 along c, with a root mean square of 5.68. On their own k-mesh, these sums have 0.55 states per eV and atom at the Fermi level.", "The resistivity times λ is 10.2 × 10⁻¹⁶ Ω m² in the ab plane and 11.6 along c, with a harmonic mean of 10.6."]}, "run_times": {"this_property": ["r²SCAN single point with band energies, 6 runs (6 atoms, 484 k-points): from 5 s (bands at 90 k-points) to 30 s (bands at 320 k-points) on 4 vCPUs, summing to 92 s.", "r²SCAN single point with band energies, 4 runs (6 atoms, 484 k-points): from 7 s (bands at 540 k-points) to 18 s (bands at 1,827 k-points) on 16 vCPUs, summing to 49 s.", "BoltzTraP2, band interpolation and Boltzmann transport, 4 runs (6 atoms, 5 bands): from 9 s (90 irreducible k-points) to 21 s (1,356 irreducible k-points) on 4 vCPUs, summing to 52 s.", "BoltzTraP2, band interpolation and Boltzmann transport (6 atoms, 5 bands, 3,655 irreducible k-points): 71 s on 32 vCPUs (AMD EPYC).", "Together these used 61 vCPU-minutes."]}}